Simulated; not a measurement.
{"formula": "LiPuVF6", "space_group": "P-31c", "property": "effective masses", "method": {"name": "r²SCAN+U without spin–orbit coupling or phonons, as the bare bands' conductivity masses, averaged over each edge's carriers at 300 K", "program": "The DFT code and BoltzTraP2 26.3.1"}, "notes": ["A carrier's mass is the harmonic mean over directions.", "The distance to the next band is the least at one k-point, among the states within 0.1 eV of the edge.", "The masses are averaged over magnetic domains.", "The moments are held in their order, which a real crystal may have lost at 300 K. Another order, even of nearly the same energy, can halve or double a heavy mass.", "Values are capped at 50 mₑ. A heavier mass is only rough, and the interpolation's noise can make it far too light.", "These masses can depend strongly on the U, and with the same U two codes differed by a quarter in one of our tests. Real carriers in such a crystal may hop as small polarons, which are left out.", "In reality an actinide's 5f bands are much changed by spin–orbit coupling and by correlation, which are left out, so the figures for any edge that is made of them are only a rough guide.", "The remaining notes are on the crystal's structure and ground state.", "A partly filled 5f shell has several states in r²SCAN, and a calculation can end in one that is up to 0.1 eV per atom above the lowest, with another gap and another ranking of the magnetic orders.", "r²SCAN puts the filled 5f levels of plutonium too high and the empty ones too low, so the real gap may be much wider than r²SCAN's, as it was by 1.5 to 2 eV in our tests of three dioxides.", "r²SCAN+U can choose the wrong magnetic order, or give one to a crystal that really has none."], "caution": "Some of these results are doubtful; see the notes after them.", "values": {"electron_mass_mₑ": "over 50", "electron_masses_by_direction_mₑ": {"in the ab plane": "over 50", "along c": "over 50"}, "electron_density_of_states_mass_mₑ": 33, "effective_density_of_conduction_states_at_300_K_per_cm3": 4.8e+21, "distance_to_the_next_conduction_band_of_its_spin_eV": 0.0, "hole_mass_mₑ": "over 50", "hole_masses_by_direction_mₑ": {"in the ab plane": "over 50", "along c": 39}, "hole_density_of_states_mass_mₑ": 24, "effective_density_of_valence_states_at_300_K_per_cm3": 3e+21, "distance_to_the_next_valence_band_of_its_spin_eV": 0.0}, "structure": {"cell": {"a": 5.21, "c": 10.285}, "sites": [["Li", "2c", "1/3", "2/3", 0.25], ["Pu", "2b", 0, 0, 0], ["V", "2d", "2/3", "1/3", 0.25], ["F", "12i", 0.0066, 0.3526, 0.1389]], "relaxed_in": "r²SCAN+U (U = 1 eV on V)", "starting_structure": "a calculated one from the Alexandria database"}, "ground_state": {"method": "r²SCAN+U", "program": "dft", "energy_above_hull_meV_per_atom": 65, "magnetic_order": "antiferromagnetic"}, "notes_on_the_results": {"notes": ["Electrons: 170 mₑ in the ab plane and 64 along c, with a harmonic mean of 110. Their density-of-states mass, with all bands and valleys, is 33.3 mₑ. At the edge's own wavevector, the next band of its spin lies 0.04 eV higher. Among the states within 0.1 eV of the edge, that vertical distance falls to zero.", "Holes: 59 mₑ in the ab plane and 39.2 along c, with a harmonic mean of 51. Their density-of-states mass, with all bands and valleys, is 24.0 mₑ. At the edge's own wavevector, the next band of its spin lies 0.06 eV lower. Among the states within 0.1 eV of the edge, that vertical distance falls to zero.", "The gap of these bands, 1.06 eV, is well under HSE06's, 2.68, so their edges may be other states than the real ones, or have other shapes.", "The magnetic cell is twice as large as the crystal's primitive cell. That folds the bands, so the next band can be the same one, brought from another wavevector.", "The interpolation failed our checks on a uniform k-mesh of 108 points, so these masses are from one of 288, with any finer points near the band edges.", "A check of the slopes at some points suggests that the interpolation makes the electrons about 8% too heavy.", "The remaining notes are on the crystal's structure and ground state.", "The ground state's moments on plutonium are the spins alone, without the orbital moments that spin–orbit coupling brings. The real moments on plutonium, and their order, may be quite different, or they may vanish.", "In its magnetic order, a distortion strains the crystal by up to 0.4% and shifts atoms by up to 0.03 Å, which is averaged out in the structure that is given."], "on_the_method": {"known_error": "We have no test on magnets or on bands as narrow as its electrons' and holes', whose masses depend strongly on the functional and the U, and whose real carriers often hop as small polarons."}}, "run_times": {"this_property": ["r²SCAN+U single point with band energies, 11 runs (36 atoms, 128 k-points, spin-polarised): from 48 s (bands at 1 k-point) to 7.3 min (bands at 320 k-points) on 16 vCPUs, summing to 26 min.", "BoltzTraP2, band interpolation and Boltzmann transport, 2 runs (36 atoms, 28 bands): 5 s (38 irreducible k-points) and 10 s (563 irreducible k-points) on 4 vCPUs (Intel Xeon).", "Together these used 7.0 vCPU-hours."]}}